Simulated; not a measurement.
{"formula": "Y2SnP", "space_group": "R-3m", "property": "orbital make-up of the electronic states", "method": {"name": "r²SCAN+rVV10, with Löwdin's projections of the states", "program": "our DFT code", "known_error": "In our tests on 61 crystals, our DFT code and VASP agreed within 0.05 eV on a centre and 1 point on a share nine times in ten, but another choice of orbitals often changes a share by 10 to 60% of itself, and typically moves a centre by 0.1 eV, or by 0.3 for an early metal's d and 0.7 for a metal's p."}, "notes": ["Our DFT code projects the states on free atoms' orbitals, made orthogonal by Löwdin's method, and our own script averages over energy, so counts and shares are approximate.", "A shell's centre is the mean energy of the middle 80% of its filled states, over all its element's atoms, and its marks are the means around their 10% and 90% points. Its count includes its share of the bonds, so a formally empty shell has one too.", "Energies are from the Fermi level, and states are counted down to −17 eV. A shell may have gaps between its marks, so its centre is a mean and needn't be a level. Weight in a distant band can pull a mark far out, and the centre too.", "Densities of states are of both spins, and are converged to about 5%, except beside narrow peaks and in dips. Those at the Fermi level are averaged over about 0.1 eV, so beside a steep edge they take in its tail.", "The rest of the states lies in shells that aren't named, such as most elements' outer s, or in no orbital, as between the atoms. Most metals' empty p shells aren't projected on, so their neighbours' counts and shares take in part of that weight.", "The d shell of Y is wide enough to take in part of the neighbours' states, so its weight in the filled states and at the Fermi level can be too high.", "These states are calculated without spin–orbit coupling, which would split Sn 5p."], "values": {"filled_shells": {"Y 4d": {"electrons_per_atom": 2.0, "centre_eV": null, "lower_mark_eV": null, "upper_mark_eV": -0.5}, "Sn 5s": {"electrons_per_atom": 1.5, "centre_eV": -7.19, "lower_mark_eV": -8.1, "upper_mark_eV": -5.3}, "Sn 5p": {"electrons_per_atom": 2.9, "centre_eV": -1.79, "lower_mark_eV": -3.7, "upper_mark_eV": -0.6}, "P 3p": {"electrons_per_atom": 3.9, "centre_eV": -2.98, "lower_mark_eV": -4.0, "upper_mark_eV": -2.0}}, "states_at_the_fermi_level_per_eV_per_atom": 0.31, "mean_states_per_eV_per_atom_in_ranges_from_the_fermi_level": {"−1.5 to 0 eV": 0.42, "−0.3 to 0 eV": 0.32, "0 to 0.3 eV": 0.3, "0 to 1.5 eV": 0.47}, "shares_at_the_fermi_level_percent": {"Y 4d": 64, "Sn 5p": 30, "P 3p": 2, "Sn 5s": 1, "the rest": 4}, "states_at_the_fermi_level_per_eV_per_atom_of_its_element": {"Y 4d": 0.4, "Sn 5s": 0.007, "Sn 5p": 0.37, "P 3p": 0.023}}, "structure": {"cell": {"a": 3.955, "c": 22.796}, "sites": [["Y", "6c", 0, 0, 0.2367], ["Sn", "3a", 0, 0, 0], ["P", "3b", 0, 0, 0.5]], "relaxed_in": "r²SCAN+rVV10", "starting_structure": "a calculated one from the Alexandria database"}, "ground_state": {"method": "r²SCAN+rVV10", "program": "our DFT code", "energy_above_hull_meV_per_atom": 74, "magnetic_order": "none"}, "notes_on_the_results": {"notes": ["Part of Y 4d lies far down, among the s bands, which pull its lower mark down to −7.7 eV, and can pull its centre too, which comes out at −2.62 eV, so neither is given as a value.", "Within 1.5 eV of the Fermi level the density of states, per eV and atom and averaged over about 0.1 eV, is highest (1.06) at the lower end of that range. Within 1.5 eV of the Fermi level it is lowest (0.28) at +0.30 eV."]}, "run_times": {"this_property": ["Our DFT code, r²SCAN+rVV10 single point with density of states (4 atoms, 11×11×11 k-mesh, 19×19×19 k-mesh for the density of states): 15 s on 16 vCPUs (AMD EPYC)."]}}